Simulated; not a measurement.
{"formula": "Co3TeO8", "space_group": "R-3m", "property": "electric field gradients and quadrupole couplings", "method": {"name": "r²SCAN+U+rVV10 (U = 2.3 eV on Co)", "program": "dft", "known_error": "In our tests on 74 crystals, none a known magnet or with a U, 83 quadrupole couplings lay typically 10% from the measured ones, but small ones can be far off, and in four salts with nearly degenerate d orbitals Fe's Mössbauer splittings were mostly 1.6 to 3 times too large."}, "notes": ["The gradients are for atoms at rest. Vzz is the tensor's principal value of largest size. A coupling is the size of eQVzz/h, for the isotope's tabulated quadrupole moment Q (Stone, IAEA, INDC(NDS)-0833, 2021). A site's number counts its element's sites in the structure's order.", "Spin–orbit coupling is left out, which can move the gradients at and beside Te. In our tests it moved some heavy elements' by next to nothing, and Bi's in Bi₂Se₃ by over half.", "The gradients are those of the magnetic state, whose order, uneven filling of the orbitals or slight distortion can give a site a gradient or an asymmetry that the structure's symmetry forbids. Where it makes a site's atoms differ, the largest is given. An NQR line leaves out the hyperfine field of that order, which would split it.", "The remaining notes are on the crystal's structure and ground state.", "r²SCAN+U+rVV10 can choose the wrong magnetic order, or give one to a crystal that really has none."], "caution": "Some of these results are doubtful; see the notes after them.", "structure": {"cell": {"a": 5.757, "c": 13.259}, "sites": [["Co", "9d", 0.5, 0, 0.5], ["Te", "3b", 0, 0, 0.5], ["O", "6c", 0, 0, 0.231], ["O", "18h", 0.1651, 0.8349, 0.0928]], "relaxed_in": "r²SCAN+U+rVV10 (U = 2.3 eV on Co)", "starting_structure": "a calculated one from the Materials Project"}, "values": {"sites": {"Co": {"Vzz_1e21_V_per_m2": 2.51, "asymmetry": 0.91, "Vzz_axis": "at 81° to its shortest bond (to O)", "isotope": "59Co", "quadrupole_coupling_size_MHz": 25.5, "highest_NQR_line_MHz": 4.98}, "Te": {"Vzz_1e21_V_per_m2": 11.7, "asymmetry": 0.0}, "O1": {"Vzz_1e21_V_per_m2": 0.54, "asymmetry": 0.0, "isotope": "17O", "quadrupole_coupling_size_MHz": 0.335, "highest_NQR_line_MHz": 0.1}, "O2": {"Vzz_1e21_V_per_m2": -6.47, "asymmetry": 1.0, "isotope": "17O", "quadrupole_coupling_size_MHz": 4.0, "highest_NQR_line_MHz": 1.06}}}, "ground_state": {"method": "r²SCAN+U+rVV10", "program": "dft", "energy_above_hull_meV_per_atom": 144, "magnetic_order": "ferromagnetic"}, "notes_on_the_results": {"notes": ["By Löwdin's projections, Co's d orbitals hold 7.23 electrons, and dxy + dx²−y² − (dxz + dyz)/2 − dz² is 0.00, with z along the axis of Vzz. These counts move charge from anions to cations, so they compare only between sites with like neighbours, and to about 0.03 electron. A positive imbalance makes Vzz more positive, but uneven p orbitals, which aren't counted, often outweigh it.", "Where the asymmetry is near 1, Vzz's sign and axis say little.", "The remaining notes are on the crystal's structure and ground state.", "Another structure of this formula, one from the Materials Project in space group P6_3mc, lies 48 meV per atom below the crystal.", "The crystal comes out as a metal with its U, which suits insulators: a U favours moments, and an order of charges or orbitals that would open a gap can be missed."]}, "run_times": {"this_property": ["r²SCAN+U+rVV10 single point with electric field gradients (12 atoms, 7×7×7 k-mesh, spin-polarised): 30 s on 16 vCPUs (AMD EPYC).", "r²SCAN+U+rVV10 single point (12 atoms, 7×7×7 k-mesh, spin-polarised): 21 s on 16 vCPUs (AMD EPYC).", "Together these used 14 vCPU-minutes."]}}